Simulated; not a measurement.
{"formula": "Ba2TiSe3S", "space_group": "Immm", "property": "Seebeck coefficient against doping and temperature", "of": {"carriers": "holes"}, "method": {"name": "Boltzmann equation at a constant relaxation time, on r²SCAN's bands with spin–orbit coupling and without rVV10", "program": "The DFT code and BoltzTraP2 26.3.1", "known_error": "In our tests on six undoped semimetals at 300 K, it had the wrong sign in four, and missed the measured coefficients by 9 to 177 μV/K. In later tests with the DFT code on ScAs and WSi₂, whose bands overlap by over 1 eV, it had the right signs, and missed their small coefficients by up to 7 μV/K. In our tests on 18 doped crystals with gaps under 1 eV in r²SCAN, it missed 76 measured coefficients by 24 μV/K in the median, and nine in ten by under 100. Our checks add no k-points between the lines that a note describes, so a value can occasionally be off by several times what they show, above all where many bands cross near an edge, as in a supercell."}, "notes": ["The undoped values hang on the gap, and the coefficient above all on the assumption that electrons and holes have the same relaxation time.", "Each mass is that of one parabolic band with as many holes and the same conductivity or Seebeck coefficient. Those are of the holes alone, and count the undoped crystal's own among them.", "The values without an axis are for grains of all orientations side by side.", "While one sign of carrier conducts, the coefficient depends on how the relaxation time changes with energy, and not on its length. The second set of values has scattering in proportion to the density of states, which in doped crystals missed measurements by more, nearly always falling short, and sometimes had the wrong sign.", "Doping only moves the Fermi level in the static crystal's bands, which is crude at 10²¹ per cm³. Phonon drag and polarons are left out, and whether the crystal can be so doped or so heated isn't calculated."], "caution": "Some of these results are doubtful; see the notes after them.", "values": {"net_doping_per_cm3": [1e+18, 1e+19, 1e+20, 1e+21], "seebeck_coefficient_microvolt_per_K": {"300 K": [-49, -16, 135, 55], "600 K": [-27, -17, 81, 107], "900 K": [-19, -15, 35, 133]}, "seebeck_coefficient_with_scattering_by_density_of_states_microvolt_per_K": {"300 K": [-121, -124, -6, -4], "600 K": [-98, -101, -103, 1], "900 K": [-86, -87, -98, -50]}, "seebeck_coefficient_by_axis_microvolt_per_K": {"a": {"300 K": [-89, -68, 110, 54], "600 K": [-65, -59, 24, 107], "900 K": [-54, -52, -15, 126]}, "b": {"300 K": [-41, -6, 132, 51], "600 K": [-30, -20, 77, 102], "900 K": [-28, -23, 26, 128]}, "c": {"300 K": [342, 316, 190, 63], "600 K": [339, 330, 261, 117], "900 K": [337, 332, 292, 154]}}, "conductivity_over_relaxation_time_1e18_per_ohm_m_s": {"300 K": [2.7, 2.5, 4.4, 30], "600 K": [6.4, 6.3, 6.6, 27], "900 K": [10, 10, 10, 24]}, "conductivity_over_relaxation_time_by_axis_1e18_per_ohm_m_s": {"a": {"300 K": [4.3, 3.8, 4.8, 31], "600 K": [9.9, 9.6, 8.4, 28], "900 K": [16, 16, 14, 25]}, "b": {"300 K": [3.4, 3.2, 6.0, 38], "600 K": [8.3, 8.1, 8.4, 33], "900 K": [13, 13, 13, 29]}, "c": {"300 K": [0.37, 0.5, 2.4, 23], "600 K": [1.1, 1.2, 2.8, 20], "900 K": [1.9, 2.0, 3.2, 17]}}, "undoped_seebeck_coefficient_microvolt_per_K": {"300 K": -52, "600 K": -28, "900 K": -20}, "undoped_seebeck_coefficient_with_scattering_by_density_of_states_microvolt_per_K": {"300 K": -120, "600 K": -98, "900 K": -86}, "undoped_seebeck_coefficient_by_axis_microvolt_per_K": {"a": {"300 K": -90, "600 K": -65, "900 K": -55}, "b": {"300 K": -45, "600 K": -31, "900 K": -28}, "c": {"300 K": 345, "600 K": 340, "900 K": 338}}, "undoped_conductivity_over_relaxation_time_1e18_per_ohm_m_s": {"300 K": 2.7, "600 K": 6.4, "900 K": 10}, "undoped_conductivity_over_relaxation_time_by_axis_1e18_per_ohm_m_s": {"a": {"300 K": 4.3, "600 K": 10, "900 K": 16}, "b": {"300 K": 3.4, "600 K": 8.3, "900 K": 14}, "c": {"300 K": 0.35, "600 K": 1.1, "900 K": 1.8}}, "undoped_carriers_of_each_sign_per_cm3": {"300 K": 1.5e+19, "600 K": 4.7e+19, "900 K": 9.4e+19}, "fermi_level_below_the_valence_band_top_eV": {"300 K": [-0.02, -0.01, 0.04, 0.2], "600 K": [-0.06, -0.05, 0.0, 0.17], "900 K": [-0.1, -0.09, -0.05, 0.13]}, "conductivity_mass_in_electron_masses": {"300 K": [0.67, 0.68, 0.7, 0.92], "600 K": [0.8, 0.8, 0.82, 1.0], "900 K": [1.0, 1.0, 1.0, 1.2]}, "seebeck_mass_in_electron_masses": {"300 K": [1.6, 1.6, 1.6, 1.9], "600 K": [1.7, 1.7, 1.7, 2.0], "900 K": [1.9, 1.9, 1.9, 2.1]}, "highest_power_factor_over_relaxation_time_1e10_W_per_m_K2_s": {"300 K": 11, "600 K": 31, "900 K": 42}, "doping_at_that_power_factor_per_cm3": {"300 K": 2e+20, "600 K": 1e+21, "900 K": 1e+21}, "seebeck_coefficient_at_that_power_factor_microvolt_per_K": {"300 K": 106, "600 K": 107, "900 K": 133}, "gap_of_these_bands_eV": 0.01}, "structure": {"cell": {"a": 4.757, "b": 4.969, "c": 16.338}, "sites": [["Ba", "4i", 0, 0, 0.3589], ["Ti", "2a", 0, 0, 0], ["Se", "2d", 0.5, 0, 0.5], ["Se", "4i", 0, 0, 0.1612], ["S", "2b", 0, 0.5, 0.5]], "relaxed_in": "r²SCAN+rVV10", "starting_structure": "a calculated one from the Alexandria database"}, "ground_state": {"method": "r²SCAN+rVV10", "program": "dft", "energy_above_hull_meV_per_atom": 25, "magnetic_order": "none"}, "notes_on_the_results": {"notes": ["The undoped crystal's own electrons and holes change the coefficient by 10 μV/K or more up to 10²⁰ per cm³ at 300 K, up to 10²⁰ at 600 K and up to 10²¹ at 900 K, and the second set's often at heavier doping and lower temperature too. Those values, of which some even have their sign reversed, hang on the gap, and on giving electrons and holes the same relaxation time. r²SCAN usually makes a gap too narrow. HSE06 gives these bands a gap of 0.36 eV.", "The bands have a gap of 0.01 eV, against a gap or overlap of under 0.05 eV without spin–orbit coupling. A narrow gap or an overlap can change much with the method, and these results with it.", "Within 0.3 eV of their top, the valence bands have maxima at Γ (one valley), at the zone-boundary point k = (0.5, 0.5, 0.5) (one valley, 0.02 eV lower), at Γ (one valley, 0.09 eV lower), at the zone-boundary point k = (0.5, 0.5, 0) (2 valleys, 0.23 eV lower) and further off at other points. Here k is in the reciprocal axes of the conventional cell. Valleys with a barrier of under 15 meV between them count as one. Where two bands cross, the interpolation can make the crossing look like a valley.", "The sums count the calculated bands' states within 1.2 eV of the band edges, with BoltzTraP2's limit on the Fermi function's argument (fd._FD_XMAX) set to 60. For the second set, our script finds the mean squared velocity at each energy in bins of 0.005 meV, on up to eight randomly shifted k-meshes.", "BoltzTraP2 interpolated the bands from 673 k-points that symmetry leaves distinct, and misses further points near the edges by about 1 meV. The crystal's lattice planes lie up to 8.2 Å apart, so each k-point near a band edge was put on a line of 16 across the zone, at right angles to those planes. As a check, the sums were repeated with lines of half as many, and with a Fourier series that is smoother from one line to the next, and on a coarser mesh of the interpolated bands, each time with other random shifts. That changes the given tables of Seebeck coefficients and conductivities by 1% or less, with a coefficient's size taken as at least 86 μV/K and at most 500.", "If the real crystal has a gap, even HSE06 may leave it too narrow or closed, since the structure was relaxed without one, which can move the bonds that set it.", "The highest power factor is sought among the dopings of 10¹⁷ to 10²¹ per cm³ that give the coefficient the carriers' own sign, and leave the Fermi level within 0.5 eV of the gap. At 600 and 900 K it is still rising at one of those limits.", "The remaining notes are on the crystal's structure and ground state.", "The ground state's bands, in r²SCAN+rVV10, touch or overlap only slightly, and that functional can close a real gap."]}, "run_times": {"this_property": ["r²SCAN single point, 2 runs (7 atoms): 9 s (64 k-points) and 22 s (480 k-points) on 4 vCPUs (AMD EPYC).", "r²SCAN single point with band energies, 2 runs (7 atoms, 240 k-points): 14 s (bands at 627 k-points) and 21 s (bands at 221 k-points) on 16 vCPUs.", "r²SCAN single point with band energies (7 atoms, 240 k-points, bands at 9 k-points): 13 s on 4 vCPUs (AMD EPYC).", "r²SCAN+SOC single point with band energies, 4 runs (7 atoms, 288 k-points): from 24 s (bands at 48 k-points) to 46 s (bands at 114 k-points) on 16 vCPUs (Intel Xeon), summing to 2.3 min.", "r²SCAN+SOC single point with band energies, 2 runs (7 atoms, 288 k-points, bands at 178 k-points): 1.8 to 2.8 min each on 4 vCPUs (Intel Xeon).", "BoltzTraP2, band interpolation and Boltzmann transport, 4 runs (7 atoms, 9 bands): from 18 s to 37 s (both of those: 673 irreducible k-points) on 4 vCPUs (Intel Xeon), summing to 1.8 min.", "BoltzTraP2, band interpolation and search for valleys (7 atoms, 9 bands, 323 irreducible k-points): 9 s on 4 vCPUs (AMD EPYC).", "Together these used 75 vCPU-minutes."]}}